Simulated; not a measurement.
{"formula": "LiH", "space_group": "Fm-3m", "property": "an insulator's band gap by Slater's half-occupation idea, a semilocal stand-in for GW", "method": {"name": "the DFT-1/2 method, starting from the crystal as relaxed in r²SCAN", "program": "VASP 6.6.1; Quantum ESPRESSO 7.5 for the free atoms' tabulated potentials", "run_in": "PBEsol-1/2", "in_general": "Ferreira, Marques and Teles's method (2008) adds to PBEsol the change in an atom's potential on losing half an electron, cut off to give the widest gap. It is self-consistent, without spin–orbit coupling. Quantum ESPRESSO's atomic code gives that change in the potential, and VASP the levels. Our own scripts trim the change, add it to the PAW data, choose the shells and radii, and find the band edges.", "caveats": ["Its base functional and its rule for d shells were kept here partly because the alternatives overshot measured gaps further, and this crystal may have been among those compared."]}, "values": {"band_gap_in_PBEsol-1/2_in_eV": 6.02, "excess_of_the_least_direct_gap_over_the_band_gap_in_PBEsol-1/2_in_eV": 0}, "structure": {"cell": {"a": 4.006}, "sites": [["Li", "4a", 0, 0, 0], ["H", "4b", 0.5, 0.5, 0.5]], "relaxed_in": "r²SCAN", "starting_structure": "a measured one, of the deuterated compound, from the Crystallography Open Database"}, "notes_on_the_results": {"notes": ["Band gap in PBEsol-1/2, by VASP, on the structure that r²SCAN gave: 6.02 eV, direct, at X.", "In plain PBEsol, the valence top's projection on the atoms' orbitals is 96% H s. Half an electron was taken from H 1s.", "The radius was scanned on a coarser k-mesh, where plain PBEsol gives a gap of 2.74 eV. With H 1s's potential cut off at 1.11, 1.29 and 1.51 Å, the gap is 5.95, 5.99 and 5.63 eV, so 1.22 Å was taken, at the peak of a curve through those.", "With the correction, the projection is 98% H s at the valence top, and 81% Li p and 19% H p at the conduction bottom.", "Band gap in r²SCAN itself, by our DFT code in the ground state: 3.63 eV, direct, at X."]}, "run_times": {"this_calculation": ["VASP, PBEsol-1/2 ground state and band-edge search, with the coarser runs that choose the correction (2 atoms, 8×8×8 k-mesh): 19 s on 16 vCPUs (AMD EPYC)."]}}